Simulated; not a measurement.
{"formula": "K2CmF6", "space_group": "Immm", "property": "Bader charges", "method": {"name": "r²SCAN, with Bader's analysis of the density", "program": "our DFT code", "known_error": "In our tests on over 100 crystals, our DFT code's and VASP's mean charges of an element differed by 0.01 e in the median, and by about 0.3 e at most, in perchlorates, where our DFT code's match a calculation with all the electrons."}, "notes": ["A Bader charge is not an oxidation state: in a salt it's usually smaller, and in an alloy it also counts how the atoms share the space.", "Our own script averages the atoms' charges, and gives any maximum of the density on a bond between two like atoms of a non-metal or metalloid to those atoms.", "The values leave out spin–orbit coupling.", "The remaining notes are on the crystal's structure and ground state.", "Nearly all the compounds of Cm from which the hull is built are copies of like elements' compounds, so a missing competing phase is likelier than usual.", "A partly filled 5f shell has several states in r²SCAN, and a calculation can end in one that is up to 0.1 eV per atom above the lowest, with another gap and another ranking of the magnetic orders.", "The ground state's moments on curium are the spins alone, without the orbital moments that spin–orbit coupling brings. The real moments on curium, and their order, may be quite different, or they may vanish.", "r²SCAN puts the filled 5f levels of curium too high and the empty ones too low, so the real gap may be much wider than r²SCAN's, as it was by 1.5 to 2 eV in our tests of three dioxides.", "r²SCAN can choose the wrong magnetic order, or give one to a crystal that really has none."], "caution": "The crystal's structure or ground state is in some doubt; see the notes after the results.", "values": {"mean_charges_e": {"K": 0.9, "Cm": 2.65, "F": -0.74}, "mean_basin_volumes_Å3": {"K": 18.7, "Cm": 14.9, "F": 15.4}}, "structure": {"cell": {"a": 4.027, "b": 6.062, "c": 12.314}, "sites": [["K", "4i", 0, 0, 0.3328], ["Cm", "2a", 0, 0, 0], ["F", "4h", 0, 0.2963, 0.5], ["F", "8l", 0, 0.2177, 0.1413]], "relaxed_in": "r²SCAN", "starting_structure": "a calculated one, made by putting other elements into a structure from the Materials Project or the Crystallography Open Database, with its cell estimated from like compounds, by learned potentials and a fit to DFT's volumes"}, "ground_state": {"method": "r²SCAN", "program": "our DFT code", "energy_above_hull_meV_per_atom": 0, "magnetic_order": "ferromagnetic", "kind_of_order_is_decided_in_this_method": false}, "notes_on_the_results": {"notes": ["The basins leave out 4% of the cell, where the density is under 0.001 electrons per bohr³.", "The remaining notes are on the crystal's structure and ground state.", "The magnetic order is undecided, since the lowest states are too close to rank with confidence.", "The gap depends on the order: in r²SCAN and on the same k-points, another state, with opposed spins and no net moment, has a gap that is 0.05 eV wider."]}, "run_times": {"this_property": ["Our DFT code, r²SCAN single point with Bader charges (9 atoms, 324 k-points, spin-polarised): 23 s on 4 vCPUs (AMD EPYC)."]}}